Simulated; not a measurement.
{"formula": "Ba2LaGeSe5", "space_group": "Cmc2_1", "property": "orbital make-up of the electronic states", "method": {"name": "r²SCAN+rVV10, with Löwdin's projections of the states", "program": "our DFT code", "known_error": "In our tests on 61 crystals, our DFT code and VASP agreed within 0.05 eV on a centre and 1 point on a share nine times in ten, but another choice of orbitals often changes a share by 10 to 60% of itself, and typically moves a centre by 0.1 eV, or by 0.3 for an early metal's d and 0.7 for a metal's p."}, "notes": ["Our DFT code projects the states on free atoms' orbitals, made orthogonal by Löwdin's method, and our own script averages over energy, so counts and shares are approximate.", "A shell's centre is the mean energy of the middle 80% of its filled states, over all its element's atoms, and its marks are the means around their 10% and 90% points. Its count includes its share of the bonds, so a formally empty shell has one too.", "Densities of states are of both spins, and are converged to about 5%, except beside narrow peaks and in dips. Those at the Fermi level are averaged over about 0.1 eV, so beside a steep edge they take in its tail.", "The rest of the states lies in shells that aren't named, such as most elements' outer s, or in no orbital, as between the atoms. Most metals' empty p shells aren't projected on, so their neighbours' counts and shares take in part of that weight.", "The empty d shell of Ba is projected on for the shares, and not for the counts.", "The d shells of Ba and La are wide enough to take in part of the neighbours' states, so their weight in the filled states and at the Fermi level can be too high.", "The f shell of La is empty in the free atom, so its count is mixed in from other states, and its weight in the filled states and at the Fermi level depends much on the projection.", "These states are calculated without spin–orbit coupling, which would split Ba 5p and Se 4p."], "structure": {"cell": {"a": 4.541, "b": 18.652, "c": 13.04}, "sites": [["Ba", "4a", 0, 0.1172, 0], ["Ba", "4a", 0, 0.1231, 0.3526], ["La", "4a", 0, 0.2007, 0.659], ["Ge", "4a", 0, 0.4489, 0.2575], ["Se", "4a", 0, 0.0336, 0.68], ["Se", "4a", 0, 0.2993, 0.0114], ["Se", "4a", 0, 0.3208, 0.3182], ["Se", "4a", 0, 0.3542, 0.676], ["Se", "4a", 0, 0.4965, 0.9229]], "relaxed_in": "r²SCAN+rVV10", "starting_structure": "a calculated one from the Alexandria database"}, "values": {"filled_shells": {"Ba 5p": {"electrons_per_atom": 6.0, "centre_eV": -13.47, "lower_mark_eV": -14.0, "upper_mark_eV": -12.5}, "La 5d": {"electrons_per_atom": 1.8, "centre_eV": null, "lower_mark_eV": null, "upper_mark_eV": -2.1}, "La 4f": {"electrons_per_atom": 0.2, "centre_eV": -2.12, "lower_mark_eV": -3.3, "upper_mark_eV": -1.6}, "Ge 4s": {"electrons_per_atom": 1.5, "centre_eV": -8.8, "lower_mark_eV": -14.5, "upper_mark_eV": -1.7}, "Ge 4p": {"electrons_per_atom": 2.2, "centre_eV": null, "lower_mark_eV": null, "upper_mark_eV": -2.1}, "Se 4p": {"electrons_per_atom": 4.9, "centre_eV": -2.77, "lower_mark_eV": -4.8, "upper_mark_eV": -1.8}}, "states_at_the_fermi_level_per_eV_per_atom": 0.045, "mean_states_per_eV_per_atom_in_ranges_from_the_fermi_level": {"−1.5 to 0 eV": 0.087, "−0.3 to 0 eV": 0.044, "0 to 0.3 eV": 0.047, "0 to 1.5 eV": 0.1}, "shares_at_the_fermi_level_percent": {"Se 4p": 44, "Ge 4s": 26, "Ge 4p": 15, "Ba 5d": 4, "La 5d": 4, "the rest": 7}, "states_at_the_fermi_level_per_eV_per_atom_of_its_element": {"Ba 5d": 0.007, "La 5d": 0.014, "La 4f": 0.002, "Ge 4s": 0.1, "Ge 4p": 0.061, "Se 4p": 0.036}}, "ground_state": {"method": "r²SCAN+rVV10", "program": "our DFT code", "energy_above_hull_meV_per_atom": 39, "magnetic_order": "none"}, "notes_on_the_results": {"notes": ["Part of La 5d lies far down, among the s bands, which pull its lower mark down to −12.2 eV, and can pull its centre too, which comes out at −3.83 eV, so neither is given as a value.", "Part of Ge 4p lies far down, among the s bands, which pull its lower mark down to −13.6 eV, and can pull its centre too, which comes out at −5.65 eV, so neither is given as a value.", "Energies are from the Fermi level, and states are counted down to −12 eV, or −17 for Ba 5p, La 5d, Ge 4s, Ge 4p and Se 4p. A shell may have gaps between its marks, so its centre is a mean and needn't be a level. Weight in a distant band can pull a mark far out, and the centre too.", "Within 1.5 eV of the Fermi level the density of states, per eV and atom and averaged over about 0.1 eV, is highest (0.35) at the lower end of that range. Within 1.5 eV of the Fermi level it is lowest (0.044) at −0.15 eV."]}, "run_times": {"this_property": ["Our DFT code, r²SCAN+rVV10 single point with density of states, 2 runs (18 atoms, 192 k-points, 1,125-point k-mesh for the density of states): 4.3 to 4.5 min each on 16 vCPUs (AMD EPYC).", "Of these, the runs added for the analysis of the shells (methods run: r²SCAN+rVV10) used 70 vCPU-minutes.", "Of these, the runs added for the analysis of the Fermi level (methods run: r²SCAN+rVV10) used 72 vCPU-minutes.", "A calculation may also rest on runs that weren't added for it."]}}